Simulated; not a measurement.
{"formula": "LaPd2Al", "space_group": "P6_3/mmc", "property": "relaxed structure and formation energy", "method": {"name": "r²SCAN", "program": "dft", "known_error": "On alloys and other crystals with few anions or none in our tests, it missed measured formation enthalpies by 0.05 eV per atom and volumes by 1.5% on average. Its competing phases and elements may have used any of our builds. Put on one zero, their energies agreed within 0.13 meV per atom in nine of ten, but about one magnetic run in fifty ended in another state."}, "notes": ["A learned potential took the relaxation's first steps, and DFT finished it. No distortion of lower symmetry was looked for, except any that an order of spins or orbitals brings, so the crystal may be unstable against one.", "The hull is built from a list of measured and predicted phases of these elements, in the same method. Most of those were relaxed by a learned potential and then loosely by DFT, which in a few left the potential's cell as it was.", "In our tests the cohesive energies of 22 transition metals missed by 0.4 eV per atom on average, and a compound carries its elements' errors in proportion.", "The states at the Fermi level are averaged over about 0.1 eV.", "The formation energy is relative to double hcp La, fcc Pd (ferromagnetic in r²SCAN, unlike the real metal; the moments lower that metal by about 10 meV per Pd atom) and fcc Al."], "values": {"formation_energy_eV_per_atom": -0.903, "energy_above_hull_meV_per_atom": 0, "cohesive_energy_eV_per_atom": 4.83, "band_gap_eV": 0.0, "states_at_fermi_level_per_eV_per_atom": 0.51, "unenhanced_sommerfeld_coefficient_mJ_per_K2_per_mol_of_atoms": 1.2, "density_g_per_cm3": 7.55, "volume_Å3_per_atom": 20.82, "magnetic_order": "none", "dimensions_of_bonding": 3, "is_polar": false, "nearest_neighbours_Å": {"Pd–Al": 2.62, "La–Pd": 3.1}, "neighbours": {"La": "8 Pd (2 at 3.10 and 6 at 3.14 Å) and 6 Al at 3.55 Å", "Pd": "3 Al at 2.62 Å, 3 Pd at 2.84 Å and 4 La (1 at 3.10 and 3 at 3.14 Å)", "Al": "6 Pd at 2.62 Å and 6 La at 3.55 Å [distorted icosahedron]"}, "lowest_mixture_of_other_formulas": [{"formula": "LaPd3Al2", "space_group": "Pnma", "share_of_atoms": 0.75, "formation_energy_eV_per_atom": -0.915, "structure_is_from": "OQMD"}, {"formula": "LaPd", "space_group": "Cmcm", "share_of_atoms": 0.25, "formation_energy_eV_per_atom": -0.844, "structure_is_from": "the Materials Project"}], "energy_above_that_mixture_meV_per_atom": -6}, "structure": {"cell": {"a": 4.409, "c": 9.893}, "sites": [["La", "2c", "1/3", "2/3", 0.25], ["Pd", "4f", "1/3", "2/3", 0.5637], ["Al", "2a", 0, 0, 0]], "relaxed_in": "r²SCAN", "before_relaxation": {"source": "a calculated one from the Alexandria database", "space_group": "P6_3/mmc", "cell": {"a": 4.442, "c": 9.825}, "sites": [["La", "2c", "1/3", "2/3", 0.25], ["Pd", "4f", "1/3", "2/3", 0.5664], ["Al", "2a", 0, 0, 0]]}}, "notes_on_the_results": {"notes": ["Another structure of this formula, one built by analogy with a form of PrPd₂Al, in space group Pnma, lies 2 meV per atom below the crystal, which counts as a tie, and its volume is about 4% smaller.", "The relaxed crystal is itself among the listed phases, one built by analogy with a form of YPd₂Al.", "No lower state came from starting with parallel or opposed spins."]}, "run_times": {"relaxation_and_ground_state": ["The learned potential PET-MAD, first guess at the structure, which DFT may not use (8 atoms): 11 s on 4 vCPUs (AMD EPYC).", "r²SCAN single point (8 atoms, 81 k-points, spin-polarised): 9 s on 4 vCPUs (AMD EPYC).", "r²SCAN relaxation (8 atoms, 324 k-points, 6 steps): 18 s on 4 vCPUs (AMD EPYC).", "r²SCAN relaxation (8 atoms, 605 k-points, 4 steps): 10 s on 16 vCPUs (AMD EPYC).", "r²SCAN single point, 11 runs (8 atoms): from 7 s (256 k-points, light settings) to 23 s (256 k-points, spin-polarised, light settings) on 4 vCPUs (AMD EPYC), summing to 2.7 min.", "r²SCAN single point, 4 runs (16 atoms, 128 k-points, spin-polarised, light settings): 11 to 16 s each on 16 vCPUs (AMD EPYC), summing to 54 s.", "r²SCAN single point with band energies (8 atoms, 324 k-points, bands at 128 k-points): 20 s on 4 vCPUs (AMD EPYC).", "Together these used 32 vCPU-minutes."]}}